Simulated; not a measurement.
{"material": "amorphous SiO₂/largely crystalline HfO₂ with an oxide layer of 75% Dy and 25% Ti", "family": "dipole layers between amorphous silica and largely crystalline hafnia", "design": {"dopant": "Dy", "codopant": "Ti", "share": 25}, "added_cations_1e14_per_cm2": {"Dy": 5.44, "Ti": 1.81}, "method": "Learned potentials made this structure. NEP89 quenched the two films, and PET-MAD relaxed them, and then, with every mass set to 25 u, melted the middle of the stack at 5000 K, held it at 3200 K for 4.5 ps, cooled it to 1400 K in 9 ps and then to 100 K, and relaxed it. r²SCAN in our DFT code at 500 eV (PAW, Γ point, dipole correction) then relaxed it for up to 12 steps, towards 0.12 eV/Å. Atoms tagged 0 stayed where the potentials put them, and those tagged 2 moved as one body. The undoped stacks' and crystalline oxides' values were calculated beforehand in our DFT code, with the same PAW files. A threshold shift is the vacuum step of a blank, which is the same stack with a layer of HfO₂, less this stack's. The learned potential is poor for open 4f shells, so it melted Y in place of Dy, and only the DFT relaxation tells the two apart. There Dy is trivalent, with its 4f electrons held in the core, so their levels are left out of the gap.", "check_against_measurements": "This method missed its check: for six elements, differences between mean shifts were 0.32 V off, where 0.25 was allowed and predicting no change gives 0.44. That supports a large change's direction, and not its size. The other quantities are unchecked. Measured with Dy alone, in other stacks: about −0.25 V from a 1 nm cap, of which an unknown share reached the interface (Van Elshocht et al., Journal of Vacuum Science and Technology B 27, 209, 2009). Measured with Ti alone, in other stacks: about +0.25 V for 1 nm of its oxide (Maeng et al., Applied Physics Letters 96, 082905, 2010).", "limits": "There is no silicon channel, gate metal or fixed charge, and the layer was put at the interface by hand. The potentials have no explicit long-range electrostatics. PET-MAD's energies favour large dipoles more than r²SCAN's do, so it probably exaggerates differences between layers. The slab's free faces can set its gap. The melt's height is fixed by an assumed volume for each oxide, which the added thickness mostly repeats.", "note": "This is one small glass. Its step scatters from glass to glass by 0.6 to 1.2 V, depending on the layer, so only the mean of many is a prediction. A state's shares are as our DFT code divides it among the atoms, and another division would give other shares.", "caution": "Some of these results are doubtful; see the notes after them.", "zero_of_the_shifts": "The blank only adds HfO₂ to HfO₂, which should shift nothing, yet its vacuum step lies 0.26 ± 0.05 V from that of the stack with no layer, for an unknown cause. So the zero of these shifts is unsure by about that much, and those from the blank were mostly more negative than the measured ones. This layer's mean shift is negative from the blank and positive from the stack with no layer, so the calculation doesn't show which way it moves a threshold.", "threshold_shift_of_all_cells_V": {"mean": -0.188, "standard_error": 0.069, "cells": 127, "mean_from_the_stack_with_no_layer": 0.077}, "r2SCAN": {"vacuum_step_hafnia_less_silica_eV": -1.2, "slab_gap_eV": 3.612, "highest_filled_state_shares": {"O": 0.94, "Si": 0.01, "Hf": 0.02, "Dy": 0.02, "Ti": 0.01}, "lowest_empty_state_shares": {"O": 0.22, "Si": 0.0, "Hf": 0.05, "Dy": 0.0, "Ti": 0.73}, "threshold_shift_V": -0.393, "largest_force_left_eV_per_angstrom": 0.101, "dopants": {"Dy": {"effective_coordination_number": 5.0, "oxygen_bond_angstrom": 2.229, "share_of_its_oxygens_on_Si": 0.3, "share_of_its_oxygens_on_Hf": 0.7}, "Ti": {"effective_coordination_number": 4.79, "oxygen_bond_angstrom": 1.905, "share_of_its_oxygens_on_Si": 0.09, "share_of_its_oxygens_on_Hf": 0.82}}, "Si_O_Si_bridges": 44, "oxygens_on_one_Si": 8, "O_O_bonds": 0}, "structure_from_the_learned_potentials": {"cell_angstrom": [10.5, 10.5, 29.0], "elements": "O O O Si O O Si O O Si Si Si O O Si Si O Si O Si O Si Si Si O O Si O Si O O O Si Si O O Si O O Si O O Si O O O O O O O O O O Si O Si Si O O Si O O O O O O O O Si O O O O O O O Hf Hf Hf Hf Hf Hf O Hf O Hf O O O O Hf O Hf O O O Hf O O Hf O O O O O O Hf Hf O O O O Hf Hf O O O O O O O O O O Hf O O O O O Hf Hf Hf Hf O Hf O Hf O O O O O Hf O O O O Dy Ti O Dy Dy Ti O Dy O O O O Dy O O O Dy", "tags": "100100001000001110111101111100100010100001000010111100110001100001110101211222212111111212221122221122111111212121212111212221212211222212121221111111111111111111111", "positions_angstrom": [[0.702, 2.258, 11.854], [1.394, 6.51, 7.499], [8.62, 4.161, 5.241], [0.371, 6.668, 11.106], [8.257, 10.079, 8.781], [5.277, 7.773, 5.713], [3.845, 8.242, 6.281], [9.301, 0.424, 6.68], [5.294, 8.145, 10.335], [4.896, 7.31, 8.992], [1.675, 0.043, 8.867], [8.517, 4.153, 8.369], [9.757, 8.275, 7.413], [2.667, 0.768, 7.83], [8.385, 10.171, 10.421], [7.014, 2.463, 11.121], [5.683, 2.345, 12.051], [6.628, 7.547, 6.567], [4.08, 6.051, 9.729], [1.724, 1.04, 11.795], [4.103, 1.998, 9.983], [8.587, 5.573, 15.492], [4.367, 3.67, 6.284], [6.358, 8.036, 11.602], [9.909, 9.999, 10.982], [9.647, 5.684, 11.71], [8.087, 5.322, 11.203], [0.518, 7.912, 12.118], [2.022, 5.938, 6.116], [6.277, 7.185, 8.134], [7.603, 8.939, 11.073], [3.202, 4.806, 6.15], [3.911, 0.792, 6.819], [8.727, 9.536, 7.331], [6.506, 2.76, 9.598], [3.847, 7.892, 7.885], [10.414, 9.408, 12.431], [3.892, 2.138, 5.861], [4.679, 3.568, 7.873], [0.535, 7.675, 8.219], [0.061, 2.708, 6.41], [7.882, 3.746, 11.71], [7.195, 4.681, 5.912], [7.486, 8.92, 6.499], [1.434, 8.998, 8.463], [0.747, 5.16, 5.399], [9.933, 5.16, 16.438], [3.81, 9.864, 6.038], [10.456, 7.144, 9.633], [7.858, 1.096, 11.038], [8.698, 4.45, 14.326], [3.176, 1.568, 12.391], [7.202, 4.192, 7.45], [10.064, 4.243, 6.061], [7.019, 6.456, 11.606], [3.325, 5.614, 11.131], [5.148, 2.332, 8.802], [7.341, 6.294, 5.85], [0.371, 0.977, 8.666], [4.153, 2.532, 11.517], [2.051, 0.216, 10.428], [2.702, 7.331, 5.527], [9.688, 4.899, 7.512], [8.979, 2.593, 8.486], [5.714, 4.137, 5.434], [1.671, 5.716, 10.985], [3.638, 4.049, 11.442], [8.238, 5.104, 9.622], [9.943, 1.676, 7.534], [3.65, 6.415, 12.478], [5.21, 1.019, 7.815], [5.819, 8.573, 13.007], [10.088, 0.616, 23.759], [3.156, 10.279, 16.068], [10.059, 9.454, 20.069], [1.338, 3.01, 21.743], [3.091, 4.427, 22.224], [1.338, 1.764, 23.33], [8.344, 7.009, 23.334], [6.699, 5.194, 18.289], [6.59, 4.428, 22.223], [6.497, 10.468, 18.143], [6.506, 9.831, 16.175], [8.487, 8.139, 19.664], [1.229, 4.027, 18.04], [3.083, 0.076, 18.162], [10.126, 6.928, 20.021], [8.35, 8.258, 21.751], [1.553, 4.999, 14.132], [1.34, 5.537, 21.943], [10.091, 9.673, 22.237], [1.342, 8.259, 21.75], [1.37, 2.709, 19.572], [10.157, 4.138, 20.126], [10.094, 8.305, 23.713], [3.09, 8.307, 23.707], [8.339, 1.762, 23.329], [3.088, 3.059, 23.699], [0.109, 2.689, 15.042], [4.623, 3.353, 15.875], [10.089, 3.058, 23.704], [4.839, 0.289, 21.94], [4.717, 4.542, 14.323], [6.586, 4.108, 20.049], [6.555, 1.475, 19.819], [10.11, 1.6, 19.718], [1.361, 8.021, 19.649], [10.112, 5.442, 18.573], [4.841, 5.541, 21.936], [1.35, 1.353, 17.815], [6.587, 3.058, 23.694], [3.117, 9.482, 20.079], [3.088, 9.675, 22.233], [8.297, 2.548, 19.672], [3.094, 5.864, 23.752], [6.595, 9.143, 19.956], [8.342, 0.285, 21.944], [8.483, 9.234, 17.981], [4.72, 9.187, 18.176], [5.367, 6.62, 18.796], [3.089, 0.619, 23.755], [4.865, 1.25, 17.949], [1.337, 0.287, 21.946], [4.837, 3.015, 21.74], [6.589, 9.676, 22.232], [2.773, 2.558, 15.635], [6.591, 5.865, 23.751], [7.229, 5.04, 16.307], [8.345, 3.009, 21.742], [8.342, 5.538, 21.94], [1.359, 4.071, 15.947], [4.837, 2.625, 19.581], [4.838, 1.764, 23.324], [4.842, 7.011, 23.33], [10.09, 5.863, 23.756], [10.091, 4.424, 22.228], [8.221, 6.477, 18.534], [1.341, 7.01, 23.335], [1.275, 6.571, 18.207], [6.592, 8.307, 23.704], [1.326, 9.357, 18.162], [4.84, 8.263, 21.748], [6.587, 0.618, 23.753], [10.154, 0.13, 18.226], [9.357, 9.511, 13.584], [3.16, 7.063, 19.934], [6.287, 2.351, 15.64], [1.225, 10.384, 12.903], [4.801, 9.201, 14.922], [3.442, 5.836, 14.282], [8.554, 7.107, 15.195], [3.242, 5.529, 18.4], [8.263, 2.832, 16.11], [4.66, 8.164, 19.719], [3.889, 7.338, 15.086], [8.514, 9.16, 15.53], [10.081, 0.041, 16.193], [8.235, 1.279, 17.889], [4.989, 3.94, 17.902], [3.127, 4.074, 20.052], [1.394, 0.799, 15.296], [3.075, 1.579, 19.692], [8.425, 3.854, 18.183], [3.127, 5.051, 16.25], [10.446, 3.868, 13.07]]}, "structure_after_r2SCAN": {"cell_angstrom": [10.5, 10.5, 29.0], "elements": "O O O Si O O Si O O Si Si Si O O Si Si O Si O Si O Si Si Si O O Si O Si O O O Si Si O O Si O O Si O O Si O O O O O O O O O O Si O Si Si O O Si O O O O O O O O Si O O O O O O O Hf Hf Hf Hf Hf Hf O Hf O Hf O O O O Hf O Hf O O O Hf O O Hf O O O O O O Hf Hf O O O O Hf Hf O O O O O O O O O O Hf O O O O O Hf Hf Hf Hf O Hf O Hf O O O O O Hf O O O O Dy Ti O Dy Dy Ti O Dy O O O O Dy O O O Dy", "tags": "100100001000001110111101111100100010100001000010111100110001100001110101211222212111111212221122221122111111212121212111212221212211222212121221111111111111111111111", "positions_angstrom": [[0.79, 2.182, 11.556], [1.394, 6.51, 7.499], [8.62, 4.161, 5.241], [0.402, 6.622, 11.112], [8.257, 10.079, 8.781], [5.277, 7.773, 5.713], [3.845, 8.242, 6.281], [9.301, 0.424, 6.68], [5.348, 8.106, 10.332], [4.896, 7.31, 8.992], [1.675, 0.043, 8.867], [8.517, 4.153, 8.369], [9.757, 8.275, 7.413], [2.667, 0.768, 7.83], [8.424, 10.121, 10.4], [7.03, 2.387, 11.114], [5.686, 2.235, 12.024], [6.628, 7.547, 6.567], [4.067, 6.037, 9.701], [1.789, 0.965, 11.693], [4.08, 2.002, 9.962], [9.261, 5.174, 15.237], [4.367, 3.67, 6.284], [6.477, 7.939, 11.531], [9.984, 9.975, 10.872], [9.735, 5.579, 11.688], [8.156, 5.22, 11.222], [0.551, 7.884, 12.094], [2.022, 5.938, 6.116], [6.277, 7.185, 8.134], [7.736, 8.802, 10.979], [3.202, 4.806, 6.15], [3.911, 0.792, 6.819], [8.727, 9.536, 7.331], [6.511, 2.708, 9.595], [3.847, 7.892, 7.885], [10.462, 9.396, 12.325], [3.892, 2.138, 5.861], [4.679, 3.568, 7.873], [0.535, 7.675, 8.219], [0.061, 2.708, 6.41], [7.856, 3.678, 11.681], [7.195, 4.681, 5.912], [7.486, 8.92, 6.499], [1.434, 8.998, 8.463], [0.747, 5.16, 5.399], [10.615, 4.783, 16.167], [3.81, 9.864, 6.038], [10.525, 7.077, 9.631], [7.855, 1.008, 11.046], [9.351, 4.037, 14.08], [3.183, 1.526, 12.383], [7.202, 4.192, 7.45], [10.064, 4.243, 6.061], [7.096, 6.369, 11.596], [3.418, 5.587, 11.143], [5.148, 2.332, 8.802], [7.341, 6.294, 5.85], [0.371, 0.977, 8.666], [4.174, 2.481, 11.504], [2.177, 0.108, 10.384], [2.702, 7.331, 5.527], [9.688, 4.899, 7.512], [8.979, 2.593, 8.486], [5.714, 4.137, 5.434], [1.731, 5.671, 11.142], [3.641, 3.998, 11.455], [8.277, 5.082, 9.631], [9.943, 1.676, 7.534], [3.957, 6.364, 12.422], [5.21, 1.019, 7.815], [6.001, 8.497, 12.931], [10.854, 0.084, 23.464], [3.819, 9.924, 15.844], [10.837, 8.946, 19.789], [2.105, 2.478, 21.448], [3.857, 3.895, 21.93], [2.104, 1.232, 23.036], [9.11, 6.477, 23.039], [7.429, 4.713, 18.008], [7.356, 3.896, 21.929], [7.267, 10.02, 17.959], [7.296, 9.456, 16.018], [9.252, 7.642, 19.392], [1.963, 3.575, 17.766], [3.818, -0.377, 17.917], [10.885, 6.427, 19.736], [9.116, 7.726, 21.457], [2.21, 4.785, 14.01], [2.106, 5.005, 21.649], [10.857, 9.141, 21.942], [2.108, 7.727, 21.456], [2.117, 2.23, 19.282], [10.878, 3.629, 19.823], [10.86, 7.773, 23.419], [3.856, 7.775, 23.412], [9.106, 1.23, 23.034], [3.854, 2.527, 23.404], [0.841, 2.37, 14.773], [5.366, 3.04, 15.517], [10.855, 2.526, 23.41], [5.605, -0.243, 21.646], [5.386, 4.292, 13.993], [7.352, 3.609, 19.755], [7.333, 1.002, 19.567], [10.87, 1.106, 19.438], [2.112, 7.529, 19.352], [10.847, 4.97, 18.289], [5.608, 5.009, 21.641], [2.104, 0.915, 17.536], [7.353, 2.526, 23.4], [3.889, 8.99, 19.789], [3.854, 9.143, 21.938], [9.069, 2.086, 19.362], [3.861, 5.332, 23.458], [7.342, 8.643, 19.674], [9.108, -0.247, 21.65], [9.27, 8.766, 17.74], [5.454, 8.696, 17.846], [6.105, 6.132, 18.524], [3.855, 0.087, 23.46], [5.629, 0.759, 17.729], [2.104, -0.245, 21.651], [5.603, 2.483, 21.446], [7.355, 9.144, 21.938], [3.533, 2.21, 15.334], [7.357, 5.333, 23.457], [7.901, 4.665, 16.033], [9.112, 2.477, 21.448], [9.108, 5.006, 21.646], [2.082, 3.69, 15.693], [5.592, 2.145, 19.295], [5.604, 1.232, 23.03], [5.609, 6.479, 23.036], [10.856, 5.331, 23.462], [10.857, 3.892, 21.934], [8.946, 5.994, 18.286], [2.108, 6.478, 23.04], [2.022, 6.095, 17.91], [7.358, 7.775, 23.41], [2.087, 8.894, 17.891], [5.607, 7.731, 21.454], [7.353, 0.086, 23.458], [10.929, -0.345, 17.952], [9.362, 9.528, 13.429], [3.909, 6.583, 19.653], [7.009, 2.008, 15.303], [1.289, 10.326, 12.796], [5.481, 8.837, 14.982], [4.11, 5.57, 14.167], [9.266, 6.69, 14.835], [4.002, 5.048, 18.147], [9.019, 2.356, 15.774], [5.41, 7.681, 19.413], [4.667, 6.917, 15.121], [9.216, 8.724, 15.392], [10.861, -0.414, 15.915], [8.989, 0.813, 17.612], [5.728, 3.468, 17.608], [3.886, 3.574, 19.762], [2.113, 0.489, 15.015], [3.817, 1.1, 19.431], [9.161, 3.382, 17.845], [3.879, 4.634, 16.005], [11.101, 3.866, 12.826]]}, "notes_on_the_results": {"known_limit": "Where our DFT code holds a lanthanide's 4f shell in the core, it uses pslibrary's PAW files with an added f projector. That projector was set by agreement with VASP, so a repeat in VASP isn't wholly independent. "}, "run_times": ["melt and quench of 2 cells with the learned potential PET-MAD, 64 runs (165 atoms): 1,990 to 5,839 s each on 4 vCPUs (AMD EPYC, Intel Xeon).", "r²SCAN relaxation in our DFT code, 128 runs (165 atoms): 114 to 1,464 s each on 16 vCPUs (AMD EPYC, Intel Xeon).", "HSE06 single point in our DFT code, 4 runs (165 atoms): 517 to 882 s each on 16 vCPUs (AMD EPYC)."]}